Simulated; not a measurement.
{"formula": "Ti2Mo2C3", "space_group": "C2/m", "property": "relaxed structure and formation energy", "method": {"name": "r²SCAN", "program": "dft", "known_error": "On alloys and other crystals with few anions or none in our tests, it missed measured formation enthalpies by 0.05 eV per atom and volumes by 1.5% on average. Its competing phases and elements may have used any of our builds. Put on one zero, their energies agreed within 0.13 meV per atom in nine of ten, but about one magnetic run in fifty ended in another state."}, "notes": ["A learned potential took the relaxation's first steps, and DFT finished it. No distortion of lower symmetry was looked for, except any that an order of spins or orbitals brings, so the crystal may be unstable against one.", "The hull is built from a list of measured and predicted phases of these elements, in the same method. Most of those were relaxed by a learned potential and then loosely by DFT, which in a few left the potential's cell as it was.", "In our tests the cohesive energies of 22 transition metals missed by 0.4 eV per atom on average, and a compound carries its elements' errors in proportion.", "The states at the Fermi level are averaged over about 0.1 eV.", "A label such as C1 counts that element's sites, in the structure's order.", "The formation energy is relative to ω-Ti (lower in r²SCAN than its usual form), bcc Mo and graphite."], "structure": {"cell": {"a": 10.008, "b": 3.067, "c": 5.309, "beta": 100.15}, "sites": [["Ti", "4i", 0.1324, 0, 0.3706], ["Mo", "4i", 0.3727, 0, 0.1053], ["C", "2a", 0, 0, 0], ["C", "4i", 0.2504, 0, 0.7426]], "relaxed_in": "r²SCAN", "before_relaxation": {"source": "a calculated one from the Alexandria database", "space_group": "C2/m", "cell": {"a": 10.044, "b": 3.083, "c": 5.33, "beta": 100.1}, "sites": [["Ti", "4i", 0.1327, 0, 0.37], ["Mo", "4i", 0.373, 0, 0.1053], ["C", "2a", 0, 0, 0], ["C", "4i", 0.2501, 0, 0.7424]]}}, "values": {"formation_energy_eV_per_atom": -0.526, "energy_above_hull_meV_per_atom": 127, "cohesive_energy_eV_per_atom": 6.74, "band_gap_eV": 0.0, "states_at_fermi_level_per_eV_per_atom": 0.45, "unenhanced_sommerfeld_coefficient_mJ_per_K2_per_mol_of_atoms": 1.07, "density_g_per_cm3": 6.7, "volume_Å3_per_atom": 11.46, "magnetic_order": "none", "dimensions_of_bonding": 3, "is_polar": false, "nearest_neighbours_Å": {"Ti–C": 2.08, "Mo–C": 2.09}, "neighbours": {"Ti": "4 C (2 at 2.08, 1 at 2.12 and 1 at 2.17 Å), 5 Ti (2 at 2.94, 2 at 3.07 and 1 at 3.19 Å) and 7 Mo at 2.95 to 3.19 Å", "Mo": "5 C (1 at 2.09, 2 at 2.13 and 2 at 2.21 Å), 5 Mo (2 at 2.94, 1 at 2.96 and 2 at 3.07 Å) and 7 Ti at 2.95 to 3.19 Å", "C1": "4 Mo at 2.13 Å and 2 Ti at 2.17 Å", "C2": "3 Ti (2 at 2.08 and 1 at 2.12 Å) and 3 Mo (1 at 2.09 and 2 at 2.21 Å)"}, "lowest_mixture_of_other_formulas": [{"formula": "Ti2MoC3", "space_group": "P6_3/mmc", "share_of_atoms": 0.857, "formation_energy_eV_per_atom": -0.761, "structure_is_from": "our own calculations"}, {"formula": "Mo", "share_of_atoms": 0.143}], "energy_above_that_mixture_meV_per_atom": 127}, "notes_on_the_results": {"notes": ["Through its 4 C, Ti shares edges with 2 Ti and 3 Mo, and corners with 3 Ti (Ti–C–Ti 95 to 180°) and 7 Mo. Through its 5 C, Mo shares edges with 3 Ti and 5 Mo, and corners with 7 Ti and 2 Mo (Mo–C–Mo 180°).", "Another structure of this formula, one from Alexandria in space group C2/m too but with its atoms arranged differently, lies 92 meV per atom below the crystal. That structure has a formation energy of −0.618 eV per atom and 11.3 Å³ per atom, and is listed with 7 atoms in its primitive cell. On its own mesh of k-points, that structure's gap is zero in r²SCAN.", "No lower state came from starting with parallel or opposed spins."]}, "run_times": {"relaxation_and_ground_state": ["The learned potential PET-MAD, first guess at the structure, which DFT may not use (7 atoms): 13 s on 4 vCPUs (AMD EPYC).", "r²SCAN single point, 9 runs (7 atoms): from 9 s (480 k-points, light settings) to 20 s (432 k-points, spin-polarised, light settings) on 4 vCPUs (AMD EPYC), summing to 2.1 min.", "r²SCAN single point, 4 runs (14 atoms, spin-polarised, light settings): from 10 s to 14 s (both of those: 240 k-points) on 16 vCPUs (AMD EPYC), summing to 44 s.", "r²SCAN relaxation, 2 runs (7 atoms): 9 s (432 k-points, 6 steps) and 12 s (1,024 k-points, 4 steps) on 16 vCPUs (AMD EPYC).", "r²SCAN single point with band energies (7 atoms, 588 k-points, bands at 809 k-points): 12 s on 16 vCPUs (AMD EPYC).", "Together these used 30 vCPU-minutes."]}}